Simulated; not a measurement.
{"formula": "KC4N3", "space_group": "P-1", "property": "Bader charges", "method": {"name": "r²SCAN, with Bader's analysis of the density", "program": "our DFT code", "known_error": "In our tests on over 100 crystals, our DFT code's and VASP's mean charges of an element differed by 0.01 e in the median, and by about 0.3 e at most, in perchlorates, where our DFT code's match a calculation with all the electrons."}, "notes": ["Sites are numbered by element in the order of the structure's list, and are given only where an element's atoms differ by 0.05 e or more.", "A Bader charge is not an oxidation state: in a salt it's usually smaller, and in an alloy it also counts how the atoms share the space.", "Our own script averages the atoms' charges, and gives any maximum of the density on a bond between two like atoms of a non-metal or metalloid to those atoms.", "The remaining notes are on the crystal's structure and ground state.", "The gap in r²SCAN is typically 20 to 30% too narrow, by our tests."], "values": {"mean_charges_e": {"K": 0.89, "C": 0.8, "N": -1.36}, "charges_of_unlike_sites_e": {"C1": 0.95, "C2": 0.95, "C3": 0.35, "C4": 0.94}, "mean_basin_volumes_Å3": {"K": 20.5, "C": 10.6, "N": 23.2}}, "structure": {"cell": {"a": 3.851, "b": 8.705, "c": 8.831, "alpha": 75.38, "beta": 87.81, "gamma": 90.58}, "sites": [["K", "2i", 0.2149, 0.3269, 0.1996], ["C", "2i", 0.342, 0.0324, 0.8003], ["C", "2i", 0.3347, 0.3114, 0.8032], ["C", "2i", 0.4218, 0.1921, 0.7295], ["C", "2i", 0.4249, 0.7661, 0.4218], ["N", "2i", 0.2786, 0.8985, 0.8546], ["N", "2i", 0.2639, 0.4139, 0.8611], ["N", "2i", 0.2972, 0.7316, 0.5476]], "relaxed_in": "r²SCAN", "starting_structure": "a calculated one from the Materials Project"}, "ground_state": {"method": "r²SCAN", "program": "our DFT code", "energy_above_hull_meV_per_atom": 278, "magnetic_order": "none"}, "notes_on_the_results": {"notes": ["The basins leave out 7% of the cell, where the density is under 0.001 electrons per bohr³."]}, "run_times": {"this_property": ["Our DFT code, r²SCAN single point with Bader charges (16 atoms, 160 k-points): 15 s on 16 vCPUs (AMD EPYC)."]}}